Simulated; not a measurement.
{"material": "amorphous Ta₀.₉La₀.₁O₂.₄ on monolayer MoS₂", "family": "amorphous insulators on monolayer channels", "design": {"channel": "MoS2", "host": "Ta", "guest": "La", "share": 0.1, "nitrogen": 0}, "what": "one cell of amorphous Ta₀.₉La₀.₁O₂.₄", "formula": "La3Ta27O72", "method": "Quenched from the melt with the learned potential PET-MAD, which also gave the vibrations, and relaxed with its cell in r²SCAN (our DFT code). The gap with vibrations is from one snapshot, so its difference from the gap at rest is noisy. A gap is at Γ. It passes over one filled level for every 20 anions, and up to as many empty ones that are spread over fewer than ten atoms. The optical permittivity is from r²SCAN in VASP.", "check_against_measurements": {"summary": "This method failed its check, against 20 barriers for holes by photoemission on MoS₂ and WS₂ of one or more layers. A change of insulator was 1.31 eV off (root mean square), where 0.5 was allowed and predicting no change gives 1.28. The values were 1.0 eV off, and the worst, one each of TiO₂ and ZnO, 2.5 eV. Three changes of channel on silica were 0.95 eV off, against 0.57. Six conduction edges by internal photoemission were from 0.4 eV too low to 1.4 eV too high. These figures are from before hydrogen was tethered to the anions in the melt. The channel's gap, which the barrier for electrons subtracts, is unchecked, as are the density, the permittivity and the bonds.", "properties": {}}, "caveats": ["By our own rule, a cell is partly crystallised if its cations' strongest Bragg peak is over half a perfect crystal's. Glassy ones have 0.15 to 0.4 of it, and some lie between.", "The hybrid's gaps of these glasses can miss those of real films by about 2 eV either way. Silica's is 9.9 eV against a measured 8.9 (Afanas'ev and Stesmans, 2000)."], "quench_ps": 14.1, "partly_crystallised": false, "density_g_cm3": 6.761, "optical_permittivity_zz": 3.887, "gap_ev": {"r2scan": 4.005, "hse06": 5.079, "dielectric_dependent_pbe0": 5.917, "dielectric_dependent_pbe0_with_vibrations": 5.762}, "cations": {"La": {"anions_around": 8.0, "median_bond_angstrom": 2.567}, "Ta": {"anions_around": 5.481, "median_bond_angstrom": 1.956}}, "largest_force_left_ev_angstrom": 0.03, "structure_from_learned_potential": {"lattice_angstrom": [[11.617, 0.0, 0.0], [0.0, 11.617, 0.0], [0.0, 0.0, 11.617]], "sites_fractional": [["La", 0.9001, 0.819, 0.8388], ["O", 0.5321, 0.3118, 0.6498], ["Ta", 0.1177, 0.0751, 0.245], ["O", 0.6192, 0.989, 0.1107], ["Ta", 0.4054, 0.5891, 0.2702], ["O", 0.8449, 0.8501, 0.4785], ["O", 0.7154, 0.3645, 0.5127], ["Ta", 0.8589, 0.9889, 0.3957], ["O", 0.4585, 0.1963, 0.0131], ["O", 0.2339, 0.1462, 0.5758], ["O", 0.2297, 0.1425, 0.9138], ["Ta", 0.716, 0.8505, 0.1324], ["O", 0.2521, 0.6355, 0.2599], ["O", 0.1765, 0.4551, 0.6588], ["O", 0.6693, 0.5213, 0.986], ["Ta", 0.8507, 0.2014, 0.9049], ["Ta", 0.3087, 0.2744, 0.9676], ["Ta", 0.3896, 0.7689, 0.0357], ["La", 0.5314, 0.36, 0.4001], ["Ta", 0.0185, 0.4114, 0.646], ["O", 0.7274, 0.6867, 0.1797], ["O", 0.009, 0.7704, 0.6199], ["O", 0.1815, 0.4597, 0.3976], ["O", 0.8278, 0.2482, 0.7536], ["O", 0.062, 0.7301, 0.4005], ["O", 0.4581, 0.7442, 0.2849], ["O", 0.226, 0.8183, 0.6878], ["O", 0.0117, 0.2261, 0.9097], ["O", 0.0321, 0.6774, 0.1522], ["Ta", 0.2937, 0.5049, 0.5326], ["O", 0.3253, 0.2862, 0.7565], ["O", 0.6074, 0.2191, 0.266], ["Ta", 0.0842, 0.6188, 0.2841], ["Ta", 0.852, 0.4608, 0.4262], ["O", 0.9064, 0.0444, 0.9208], ["O", 0.392, 0.5092, 0.6643], ["O", 0.126, 0.2268, 0.3047], ["Ta", 0.6103, 0.6062, 0.1059], ["Ta", 0.3748, 0.2162, 0.6192], ["O", 0.8757, 0.6195, 0.9275], ["Ta", 0.0801, 0.0706, 0.9182], ["O", 0.1376, 0.9136, 0.9096], ["O", 0.2364, 0.7227, 0.0226], ["Ta", 0.8029, 0.4873, 0.8793], ["O", 0.483, 0.179, 0.4723], ["O", 0.7814, 0.3826, 0.2897], ["O", 0.9408, 0.351, 0.5077], ["O", 0.2654, 0.6085, 0.8409], ["O", 0.0709, 0.7071, 0.8471], ["Ta", 0.2077, 0.3674, 0.2607], ["O", 0.013, 0.9815, 0.3158], ["O", 0.7401, 0.1909, 0.0577], ["O", 0.1226, 0.4651, 0.1721], ["O", 0.7083, 0.0476, 0.4311], ["O", 0.2766, 0.8308, 0.4173], ["Ta", 0.3717, 0.8881, 0.3081], ["O", 0.4327, 0.6104, 0.0932], ["O", 0.3734, 0.8915, 0.1366], ["O", 0.9537, 0.5506, 0.5603], ["Ta", 0.7526, 0.2386, 0.2187], ["Ta", 0.1499, 0.7997, 0.5363], ["O", 0.0556, 0.0377, 0.7481], ["O", 0.4602, 0.0837, 0.6647], ["O", 0.7981, 0.7052, 0.6929], ["O", 0.1963, 0.3921, 0.9115], ["O", 0.8443, 0.3631, 0.9705], ["O", 0.0538, 0.2546, 0.6628], ["O", 0.9393, 0.0829, 0.5125], ["Ta", 0.3133, 0.4615, 0.8013], ["O", 0.8177, 0.8512, 0.0199], ["Ta", 0.5679, 0.0433, 0.5069], ["La", 0.0837, 0.5647, 0.9836], ["O", 0.9485, 0.4564, 0.7826], ["Ta", 0.586, 0.1017, 0.9992], ["O", 0.7083, 0.4421, 0.7521], ["Ta", 0.6883, 0.3038, 0.6594], ["O", 0.5657, 0.5197, 0.2388], ["O", 0.6715, 0.1317, 0.6361], ["O", 0.4218, 0.5495, 0.43], ["Ta", 0.2155, 0.7812, 0.8434], ["O", 0.1262, 0.9587, 0.5262], ["O", 0.7731, 0.6006, 0.4576], ["Ta", 0.6174, 0.0131, 0.7513], ["O", 0.7395, 0.9266, 0.7854], ["O", 0.5267, 0.9964, 0.8926], ["O", 0.2288, 0.6492, 0.5392], ["O", 0.5728, 0.7641, 0.0509], ["O", 0.3485, 0.3431, 0.5064], ["O", 0.0838, 0.0679, 0.0899], ["O", 0.2546, 0.2774, 0.1164], ["Ta", 0.8693, 0.7023, 0.5574], ["O", 0.364, 0.4153, 0.258], ["O", 0.4115, 0.4078, 0.9181], ["Ta", 0.0757, 0.0995, 0.6038], ["O", 0.6747, 0.1459, 0.8636], ["O", 0.5869, 0.9212, 0.6143], ["O", 0.8518, 0.1388, 0.285], ["O", 0.4878, 0.9625, 0.3851], ["O", 0.2606, 0.0161, 0.276], ["O", 0.9591, 0.5187, 0.3234], ["O", 0.7935, 0.9096, 0.2588], ["O", 0.3817, 0.8142, 0.8837]]}, "structure_after_r2scan": {"lattice_angstrom": [[11.622, 0.058, -0.187], [0.058, 11.773, -0.176], [-0.187, -0.176, 11.591]], "sites_fractional": [["La", 0.9015, 0.817, 0.8377], ["O", 0.5337, 0.3133, 0.6436], ["Ta", 0.1197, 0.0753, 0.2478], ["O", 0.6157, 0.9897, 0.1056], ["Ta", 0.4052, 0.5881, 0.2759], ["O", 0.8525, 0.8538, 0.4719], ["O", 0.715, 0.3696, 0.5133], ["Ta", 0.8619, 0.9904, 0.3917], ["O", 0.4579, 0.1916, 0.0027], ["O", 0.233, 0.1463, 0.5681], ["O", 0.2276, 0.1408, 0.9085], ["Ta", 0.7111, 0.851, 0.1276], ["O", 0.2502, 0.6318, 0.2613], ["O", 0.1772, 0.4573, 0.6568], ["O", 0.6683, 0.5232, 0.9894], ["Ta", 0.8486, 0.2038, 0.9105], ["Ta", 0.3079, 0.2727, 0.9606], ["Ta", 0.3821, 0.7647, 0.0454], ["La", 0.5292, 0.3577, 0.3984], ["Ta", 0.0189, 0.4124, 0.6519], ["O", 0.726, 0.6919, 0.1798], ["O", 0.0112, 0.7688, 0.6224], ["O", 0.1834, 0.463, 0.3927], ["O", 0.8261, 0.2527, 0.7605], ["O", 0.0601, 0.7226, 0.4049], ["O", 0.4538, 0.7416, 0.2924], ["O", 0.2267, 0.8126, 0.6947], ["O", 0.0106, 0.2261, 0.9271], ["O", 0.0277, 0.6656, 0.1557], ["Ta", 0.2932, 0.5046, 0.5342], ["O", 0.33, 0.2847, 0.7518], ["O", 0.6102, 0.2182, 0.2644], ["Ta", 0.0842, 0.6103, 0.288], ["Ta", 0.8534, 0.4621, 0.4282], ["O", 0.9066, 0.0473, 0.9206], ["O", 0.3933, 0.505, 0.6684], ["O", 0.1294, 0.2296, 0.2979], ["Ta", 0.6074, 0.6064, 0.1111], ["Ta", 0.3745, 0.2174, 0.611], ["O", 0.874, 0.6175, 0.9274], ["Ta", 0.0777, 0.0718, 0.9194], ["O", 0.124, 0.9087, 0.9058], ["O", 0.2278, 0.721, 0.0266], ["Ta", 0.8004, 0.485, 0.8856], ["O", 0.4802, 0.1793, 0.464], ["O", 0.7813, 0.3814, 0.2909], ["O", 0.9394, 0.3517, 0.513], ["O", 0.2694, 0.6062, 0.8461], ["O", 0.0697, 0.6984, 0.8435], ["Ta", 0.2102, 0.3658, 0.2555], ["O", 0.0153, 0.9851, 0.3158], ["O", 0.7408, 0.188, 0.0567], ["O", 0.1211, 0.4593, 0.1675], ["O", 0.7108, 0.0482, 0.4248], ["O", 0.2733, 0.8314, 0.4245], ["Ta", 0.3665, 0.8853, 0.3163], ["O", 0.4288, 0.6084, 0.0982], ["O", 0.3625, 0.8876, 0.1462], ["O", 0.9493, 0.5506, 0.5671], ["Ta", 0.7544, 0.2377, 0.2196], ["Ta", 0.1508, 0.7982, 0.5413], ["O", 0.0563, 0.0473, 0.7497], ["O", 0.4655, 0.0889, 0.6547], ["O", 0.7962, 0.718, 0.6818], ["O", 0.197, 0.3894, 0.9029], ["O", 0.8424, 0.3647, 0.9791], ["O", 0.0586, 0.2584, 0.6675], ["O", 0.9412, 0.0879, 0.512], ["Ta", 0.316, 0.4606, 0.8031], ["O", 0.8032, 0.8495, 0.0097], ["Ta", 0.5722, 0.049, 0.5011], ["La", 0.0828, 0.5612, 0.9817], ["O", 0.9489, 0.454, 0.79], ["Ta", 0.5872, 0.0998, 0.993], ["O", 0.7057, 0.4461, 0.7533], ["Ta", 0.6895, 0.3084, 0.6573], ["O", 0.5669, 0.5238, 0.2437], ["O", 0.676, 0.1376, 0.6308], ["O", 0.4219, 0.5466, 0.4347], ["Ta", 0.2096, 0.7784, 0.8489], ["O", 0.123, 0.9547, 0.5379], ["O", 0.7758, 0.6039, 0.4499], ["Ta", 0.627, 0.0179, 0.7432], ["O", 0.7552, 0.9393, 0.7724], ["O", 0.5376, 0.9926, 0.8796], ["O", 0.2337, 0.6491, 0.5404], ["O", 0.5638, 0.7621, 0.0578], ["O", 0.3451, 0.3423, 0.5015], ["O", 0.0946, 0.0622, 0.0904], ["O", 0.2592, 0.2792, 0.11], ["Ta", 0.8714, 0.7072, 0.551], ["O", 0.366, 0.4157, 0.2574], ["O", 0.4122, 0.4051, 0.9216], ["Ta", 0.0773, 0.103, 0.6052], ["O", 0.6748, 0.1487, 0.8613], ["O", 0.5935, 0.9277, 0.6039], ["O", 0.854, 0.1396, 0.2873], ["O", 0.4885, 0.9604, 0.3844], ["O", 0.2608, 0.0171, 0.289], ["O", 0.9623, 0.5103, 0.3276], ["O", 0.7971, 0.9135, 0.251], ["O", 0.3738, 0.8147, 0.8966]]}, "run_times": ["r²SCAN and HSE06 on the channel in our DFT code, 2 runs (3 to 12 atoms): 8 to 30 s each on 16 vCPUs (AMD EPYC, Intel Xeon).", "melt, quench and vibrations of the glass with PET-MAD, 6 runs (102 atoms): 1,970 to 2,643 s each on 4 vCPUs (AMD EPYC).", "r²SCAN relaxation of the glass in our DFT code, 6 runs (102 atoms): 142 to 890 s each on 16 vCPUs (AMD EPYC, Intel Xeon).", "levels of the glass in our DFT code, once with HSE06 and twice with dielectric-dependent PBE0, 6 runs (102 atoms): 246 to 553 s each on 16 vCPUs (AMD EPYC).", "melt and quench of the film with PET-MAD, 16 runs (114 atoms): 677 to 2,527 s each on 4 vCPUs (AMD EPYC, Intel Xeon).", "relaxation of the sheet on the film with PET-MAD and D3, 16 runs (150 atoms): 354 to 750 s each on 4 vCPUs (AMD EPYC).", "r²SCAN+rVV10 relaxation of the stack in our DFT code, 16 runs (150 atoms): 63 to 152 s each on 16 vCPUs (AMD EPYC, Intel Xeon)."]}